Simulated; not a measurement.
{"formula": "Ba2CuMgNi2F14", "space_group": "P-1", "property": "relaxed structure and formation energy", "method": {"name": "r²SCAN+U (U = 2.4 eV on Ni)", "program": "dft", "known_error": "On oxides and halides with a U in our tests, it missed measured formation enthalpies by 0.03 eV per atom and volumes by 1% on average. Its competing phases and elements may have used any of our builds. Put on one zero, their energies agreed within 0.13 meV per atom in nine of ten, but about one magnetic run in fifty ended in another state."}, "notes": ["A learned potential took the relaxation's first steps, and DFT finished it. No distortion of lower symmetry was looked for, except any that an order of spins or orbitals brings, so the crystal may be unstable against one.", "The hull is built from a list of measured and predicted phases of these elements, in the same method. Most of those were relaxed by a learned potential and then loosely by DFT, which in a few left the potential's cell as it was.", "The energies of the metals with a U, and of O₂, F₂ and Cl₂, each have a shift that is fitted to measured formation enthalpies.", "In our tests on fluorides of Cr and Co, the method favoured the metal's higher valence by about 0.2 eV per metal atom, which bears on the energy above the hull.", "The states at the Fermi level are averaged over about 0.1 eV.", "A label such as Ba1 counts that element's sites, in the structure's order.", "r²SCAN+U can choose the wrong magnetic order, or give one to a crystal that really has none."], "caution": "Some of these results are doubtful; see the notes after them.", "values": {"formation_energy_eV_per_atom": -2.917, "energy_above_hull_meV_per_atom": 38, "band_gap_eV": 0.0, "states_at_fermi_level_per_eV_per_atom": 0.14, "unenhanced_sommerfeld_coefficient_mJ_per_K2_per_mol_of_atoms": 0.34, "density_g_per_cm3": 4.9, "volume_Å3_per_atom": 12.64, "magnetic_order": "ferrimagnetic", "kind_of_order_is_decided_in_this_method": false, "net_moment_μB_per_formula_unit": 1.0, "dimensions_of_bonding": 3, "is_polar": false, "nearest_neighbours_Å": {"Ni–F": 1.75, "Cu–F": 1.89, "Mg–F": 2.0, "Ba–F": 2.6}, "neighbours": {"Ba1": "11 F at 2.63 to 3.02 Å [1 more F at 3.51 Å]", "Ba2": "12 F at 2.60 to 3.08 Å [1 more F at 3.43 Å]", "Cu1 and Cu2": "6 F at 1.89 to 1.95 Å [CuF₆ octahedron, angles 85 to 95°]", "Mg": "6 F at 2.00 to 2.18 Å", "Ni1": "6 F at 1.75 to 2.00 Å [NiF₆ octahedron, uneven bonds, angles 86 to 95°]", "Ni2": "6 F at 1.95 to 2.04 Å [NiF₆ octahedron, angles 81 to 102°]", "F1 and F11": "1 Ni at 1.95 Å, 1 Mg at 2.00 to 2.10 Å and 1 Ba at 2.68 to 2.91 Å", "F2 and F4": "1 Cu at 1.89 to 1.90 Å, 1 Mg at 2.05 to 2.06 Å and 1 Ba at 2.82 to 3.02 Å", "F3 and F9": "1 Cu at 1.91 to 1.95 Å, 1 Ni at 2.00 to 2.04 Å (Cu–F–Ni 128 to 131°) and 2 Ba at 2.87 to 3.08 Å", "F5 and F10": "1 Ni at 1.98 to 2.00 Å, 1 Mg at 2.02 to 2.18 Å and 2 Ba at 2.70 to 3.02 Å", "F6 and F8": "1 Ni at 1.79 to 1.95 Å and 3 Ba at 2.73 to 3.07 Å", "F7 and F12": "1 Ni at 1.89 to 1.99 Å, 1 Cu at 1.89 Å (Ni–F–Cu 130 to 134°) and 1 Ba at 2.77 to 2.79 Å", "F13": "1 Ni at 1.75 Å and 1 Ba at 2.61 Å", "F14": "1 Ni at 1.84 Å and 2 Ba at 2.60 and 2.63 Å"}, "shortest_distances_of_other_pairs_Å": {"Mg–Ni": 3.06, "Cu–Ni": 3.48, "Cu–Mg": 3.48, "Ba–Ni": 3.58, "Ba–Cu": 3.89, "Ba–Mg": 3.93}, "lowest_mixture_of_other_formulas": [{"formula": "BaCuNiF7", "space_group": "C2", "share_of_atoms": 0.5, "formation_energy_eV_per_atom": -2.683, "structure_is_by_analogy": true}, {"formula": "BaNiF5", "space_group": "P2_12_12_1", "share_of_atoms": 0.35, "formation_energy_eV_per_atom": -2.958, "structure_is_by_analogy": true}, {"formula": "MgF2", "space_group": "P4_2/mnm", "share_of_atoms": 0.15, "formation_energy_eV_per_atom": -3.849, "structure_is_from": "the Materials Project"}], "energy_above_that_mixture_meV_per_atom": 38}, "structure": {"cell": {"a": 5.262, "b": 7.169, "c": 14.373, "alpha": 87.04, "beta": 85.7, "gamma": 69.29}, "sites": [["Ba", "2i", 0.2785, 0.3989, 0.3865], ["Ba", "2i", 0.349, 0.3868, 0.871], ["Cu", "1a", 0, 0, 0], ["Cu", "1b", 0, 0, 0.5], ["Mg", "2i", 0.0098, 0.0253, 0.741], ["Ni", "2i", 0.3478, 0.2356, 0.1199], ["Ni", "2i", 0.3752, 0.2163, 0.6276], ["F", "2i", 0.0287, 0.2372, 0.1984], ["F", "2i", 0.0512, 0.0987, 0.3776], ["F", "2i", 0.0739, 0.221, 0.5453], ["F", "2i", 0.0661, 0.8907, 0.1222], ["F", "2i", 0.0944, 0.302, 0.7319], ["F", "2i", 0.1906, 0.4821, 0.0724], ["F", "2i", 0.228, 0.1487, 0.015], ["F", "2i", 0.2878, 0.4913, 0.5817], ["F", "2i", 0.3207, 0.7756, 0.9604], ["F", "2i", 0.3487, 0.7621, 0.2895], ["F", "2i", 0.3745, 0.9544, 0.6714], ["F", "2i", 0.3763, 0.8496, 0.4869], ["F", "2i", 0.4802, 0.0076, 0.8398], ["F", "2i", 0.4679, 0.3498, 0.2112]], "relaxed_in": "r²SCAN+U (U = 2.4 eV on Ni)", "before_relaxation": {"source": "a calculated one from the Alexandria database", "space_group": "P-1", "cell": {"a": 5.331, "b": 7.321, "c": 14.591, "alpha": 87.66, "beta": 85.55, "gamma": 69.63}, "sites": [["Ba", "2i", 0.2816, 0.3984, 0.3877], ["Ba", "2i", 0.3407, 0.3902, 0.8746], ["Cu", "1a", 0, 0, 0], ["Cu", "1b", 0, 0, 0.5], ["Mg", "2i", 0.003, 0.0344, 0.7412], ["Ni", "2i", 0.3529, 0.2298, 0.1252], ["Ni", "2i", 0.3781, 0.2128, 0.6291], ["F", "2i", 0.0412, 0.2292, 0.2025], ["F", "2i", 0.0578, 0.0951, 0.3774], ["F", "2i", 0.0704, 0.2238, 0.5446], ["F", "2i", 0.0757, 0.8891, 0.1221], ["F", "2i", 0.0905, 0.3046, 0.731], ["F", "2i", 0.1938, 0.4785, 0.0708], ["F", "2i", 0.2239, 0.1509, 0.015], ["F", "2i", 0.2899, 0.486, 0.5818], ["F", "2i", 0.3212, 0.7711, 0.9579], ["F", "2i", 0.3527, 0.7612, 0.2881], ["F", "2i", 0.3695, 0.9558, 0.6737], ["F", "2i", 0.3773, 0.8502, 0.488], ["F", "2i", 0.4626, 0.0198, 0.8438], ["F", "2i", 0.4683, 0.3559, 0.2137]]}}, "notes_on_the_results": {"notes": ["Through its 11 F, Ba1 shares faces with 1 Ba and 2 Ni, edges with 2 Ba, 1 Cu, 1 Mg and 1 Ni, and corners with 3 Ba, 2 Cu, 2 Mg and 2 Ni. Through its 12 F, Ba2 shares faces with 1 Ba and 2 Ni, edges with 2 Ba, 1 Cu, 1 Mg and 2 Ni, and corners with 3 Ba, 2 Cu, 2 Mg and 1 Ni. Through its 6 F, each Cu shares edges with 2 Ba, and corners with 4 Ba, 2 Mg and 4 Ni. Through its 6 F, Mg shares edges with 2 Ba and 1 Ni, and corners with 4 Ba, 2 Cu and 2 Ni. Through its 6 F, Ni1 shares faces with 2 Ba, an edge with 1 Ba, and corners with 2 Ba, 2 Cu and 1 Mg. Through its 6 F, Ni2 shares faces with 2 Ba, edges with 2 Ba and 1 Mg, and corners with 1 Ba, 2 Cu and 1 Mg.", "The formation energy is relative to bcc Ba, fcc Cu, hcp Mg, Ni's fitted energy and F₂'s fitted energy.", "No other structure of this formula was found to lie lower.", "The magnetic order is undecided, since the lowest states are too close to rank with confidence.", "Occupations of the d shells' natural orbitals, out of 1 for each spin, with U = 2.4 eV on Ni: Ni1, majority 1.00 × 3, 0.98, 0.48 and minority 1.00 × 3, 0.32, 0.20; Ni2, majority 1.00 × 3, 0.98, 0.96 and minority 1.00 × 3, 0.13, 0.11.", "The electrons with a U may settle in several states, and this is the lowest that a search found in this cell.", "Any gap is under 0.05 eV. Its Fermi level lies about 1.2 eV below a gap of about 0.9 eV, with 6 holes between them for every 40 atoms.", "The crystal comes out as a metal with its U, which suits insulators: a U favours moments, and an order of charges or orbitals that would open a gap can be missed."]}, "run_times": {"relaxation_and_ground_state": ["The learned potential PET-OMat, first guess at the structure, which DFT may not use (40 atoms): 11 s on 4 vCPUs (AMD EPYC).", "r²SCAN+U single point, 55 runs: from 11 s (40 atoms, 12 k-points, spin-polarised, light settings) to 7.5 min (40 atoms, 192 k-points, spin-polarised) on 16 vCPUs, summing to 1.8 h.", "r²SCAN+U search for the lowest filling of the orbitals, 2 runs (40 atoms, 6 k-points, spin-polarised, light settings): 45 s to 25 min each on 4 vCPUs (AMD EPYC).", "r²SCAN+U search for the lowest filling of the orbitals (40 atoms, 6 k-points, spin-polarised, light settings): 11 min on 16 vCPUs (AMD EPYC).", "r²SCAN+U relaxation, 3 runs (spin-polarised): from 3.1 min (40 atoms, 80 k-points, 10 steps) to 4.8 min (40 atoms, 96 k-points, 10 steps) on 16 vCPUs, summing to 12 min.", "r²SCAN+U single point with band energies, 3 runs (40 atoms, 192 k-points, spin-polarised): from 3.5 min to 4.4 min (both of those: bands at 149 k-points) on 16 vCPUs, summing to 12 min.", "Together these used 40 vCPU-hours."]}}